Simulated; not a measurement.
{"formula": "FeTe2", "space_group": "Pnnm", "property": "relaxed structure and ground state", "method": {"name": "revPBE", "program": "dft", "in_general": "The crystal is relaxed with density functional theory in a plane-wave PAW code, using revPBE, a GGA functional, with spin. DFT starts from a learned potential's guess (PET-MAD or PET-OMat) where that lies near the starting structure, and from the starting structure too where the guess goes far. A few collinear magnetic orders are tried wherever a moment survives, and the relaxation keeps the starting symmetry unless such an order lowers it. All this is at 0 K, for perfectly ordered crystals, without zero-point energy, spin–orbit coupling, a Hubbard U or long-range dispersion forces.", "caveats": ["Spin–orbit coupling, which is left out, may narrow or close this gap. In our tests on 257 tellurides, pooled over methods from PBE and r²SCAN to hybrids and G₀W₀, it took 0.2 eV off the gap in the median, and up to 0.6."]}, "structure": {"cell": {"a": 5.289, "b": 6.293, "c": 3.918}, "sites": [["Fe", "2a", 0, 0, 0], ["Te", "4g", 0.2273, 0.3618, 0]], "relaxed_in": "revPBE", "starting_structure": "a calculated one from the Materials Project", "before_relaxation": {"space_group": "Pnnm", "cell": {"a": 5.244, "b": 6.243, "c": 3.874}, "sites": [["Fe", "2a", 0, 0, 0], ["Te", "4g", 0.2243, 0.3628, 0]]}}, "values": {"volume_Å3_per_atom": 21.73, "density_g_per_cm3": 7.92, "formation_energy_eV_per_atom": -0.126, "band_gap_eV": 0.09, "least_direct_gap_eV": 0.65, "magnetic_order": "none"}, "notes_on_the_results": {"notes": ["Relaxed FeTe₂: space group Pnnm, 6 atoms in the primitive cell, 21.73 Å³ per atom, 7.92 g/cm³", "Neighbours: Fe has 6 Te (2 at 2.57 and 4 at 2.58 Å) [FeTe₆ octahedron, angles 81 to 99°]. Te has 3 Fe (1 at 2.57 and 2 at 2.58 Å) and 1 Te at 2.97 Å. The shortest Fe–Fe distance is 3.92 Å.", "Formation energy: −0.126 eV per atom, from ferromagnetic bcc Fe (space group Im-3m) and trigonal Te (space group P3_121).", "Magnetism: no moments. No lower state came from starting with parallel or opposed spins.", "Band gap (revPBE): 0.09 eV, indirect, from a point near k = (0.29, 0, 0) to the zone-boundary point k = (0, 0.5, 0.5). The least direct gap is 0.65 eV, at a point near k = (0.19, 0, 0). Spin–orbit coupling, which is left out, may narrow or close this gap. In our tests on 257 tellurides, pooled over methods from PBE and r²SCAN to hybrids and G₀W₀, it took 0.2 eV off the gap in the median, and up to 0.6. Here k is in the reciprocal axes of the conventional cell."]}, "run_times": {"this_calculation": ["The learned potential PET-OMat, first guess at the structure, which DFT may not use (6 atoms): 9 s on 4 vCPUs (AMD EPYC).", "revPBE single point, 13 runs: from 6 s (6 atoms, 90 k-points, light settings) to 41 s (12 atoms, 5×5×5 k-mesh, spin-polarised, light settings) on 4 vCPUs (Intel Xeon), summing to 3.4 min.", "revPBE relaxation (6 atoms, 280 k-points, 7 steps): 15 s on 4 vCPUs (Intel Xeon).", "revPBE single point with band energies, 2 runs (6 atoms, 180 k-points): 9 s (bands at 55 k-points) and 12 s (bands at 178 k-points) on 4 vCPUs (Intel Xeon).", "Together these used 17 vCPU-minutes."]}}